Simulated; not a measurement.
{"formula": "CsNa5Sb2", "space_group": "Immm", "property": "spin–orbit splittings at the band edges", "method": {"name": "r²SCAN with spin–orbit coupling", "program": "dft", "known_error": "In our tests on 11 semiconductors with no atom heavier than tellurium, r²SCAN's split-off energies were typically 5% under the measured ones (in Carrier and Wei, arXiv:cond-mat/0403409), while its gaps are usually too narrow, and its spin splittings have had only one test against measurement (Sakano et al., arXiv:1205.3005)."}, "notes": ["The bands, and so the gap, were made self-consistent with spin–orbit coupling, with no atom moved.", "The crystal has an inversion, which with time reversal keeps every level twofold, so no band's spins are split.", "Coordinates of k are in the reciprocal axes of the conventional cell.", "The remaining notes are on the crystal's structure and ground state.", "With spin–orbit coupling a gap in r²SCAN+rVV10 is usually too narrow, so it needn't be nearer the real one than the gap without."], "caution": "The crystal's structure or ground state is in some doubt; see the notes after the results.", "structure": {"cell": {"a": 5.303, "b": 9.389, "c": 12.23}, "sites": [["Cs", "2a", 0, 0, 0], ["Na", "2d", 0.5, 0, 0.5], ["Na", "8l", 0, 0.1751, 0.3026], ["Sb", "4j", 0.5, 0, 0.2557]], "relaxed_in": "r²SCAN+rVV10", "starting_structure": "a calculated one from the Alexandria database"}, "values": {"r²SCAN_gap_without_the_coupling_eV": 0.53, "r²SCAN_gap_with_the_coupling_eV": 0.41, "valence_top_at": "near k = (0, 0, 0.46)", "conduction_bottom_at": "Γ", "valence_spin_splitting_meV": 0, "valence_spin_splitting_coefficient_α_eV_Å": 0, "conduction_spin_splitting_meV": 0, "conduction_spin_splitting_coefficient_α_eV_Å": 0}, "ground_state": {"method": "r²SCAN+rVV10", "program": "dft", "energy_above_hull_meV_per_atom": 48, "magnetic_order": "none"}, "notes_on_the_results": {"notes": ["Without the coupling, neither edge is a threefold level that lies clear of the other bands, so no split-off energy is given.", "The remaining notes are on the crystal's structure and ground state.", "In r²SCAN+rVV10, a gap as narrow as this crystal's is often half the real one, or less."]}, "run_times": {"this_property": ["r²SCAN single point, 2 runs (8 atoms): 8 s (135 k-points) and 9 s (45 k-points) on 4 vCPUs (Intel Xeon).", "r²SCAN single point with band energies, 3 runs (8 atoms, 80 k-points): from 9 s (bands at 7 k-points) to 15 s (bands at 4 k-points) on 4 vCPUs (Intel Xeon), summing to 39 s.", "r²SCAN+SOC single point with band energies (8 atoms, 45 k-points, with a search for the band edges over many further k-points): 7 s on 16 vCPUs (AMD EPYC).", "Together these used 5.6 vCPU-minutes."]}}